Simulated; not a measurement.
{"formula": "Na2ZnS2", "space_group": "Ibam", "property": "vacancy", "of": {"defect": "Zn vacancy", "charge": 0}, "method": {"name": "r²SCAN supercell, relaxed in a fixed cell", "program": "dft", "known_error": "In 25 pure metals the vacancy's energy was 0.3 eV from the measured one on average and up to 1.1 eV off, and five vacancies other than O's in compounds with a gap were 0.2 to 1.1 eV too low; no alloy or metallic compound was checked, and of magnetic compounds only two oxides, whose O vacancies were 0.3 and 0.9 eV too high."}, "notes": ["It is in a supercell of 60 atoms that repeats every 11.5 Å.", "In the compound the chemical potential of Zn is at most its element's, and wherever it is lower, the vacancy costs less by as much.", "Only the neutral defect was calculated, though in a crystal with a gap a charged one may cost less.", "The remaining notes are on the crystal's structure and ground state.", "The gap in r²SCAN is typically 20 to 30% too narrow, by our tests."], "caution": "Some of these results are doubtful; see the notes after them.", "values": {"formation_energy_with_its_atom_put_in_its_element_eV": 3.27, "element_as": "hcp Zn (space group P6_3/mmc)", "change_of_net_moment_muB": 0.0}, "structure": {"cell": {"a": 6.377, "b": 11.155, "c": 5.863}, "sites": [["Na", "8j", 0.1532, 0.3578, 0], ["Zn", "4a", 0, 0, 0.25], ["S", "8j", 0.2136, 0.1116, 0]], "relaxed_in": "r²SCAN", "starting_structure": "a calculated one from the Materials Project"}, "ground_state": {"method": "r²SCAN", "program": "dft", "energy_above_hull_meV_per_atom": 10, "magnetic_order": "none"}, "notes_on_the_results": {"notes": ["With no atom moved, it would take 4.58 eV in a run without spin, and perhaps far less with spin.", "Relaxing moves the nearest atoms: 4 S by between 0.68 Å inwards and 0.34 Å outwards. The distances that shorten by 0.4 Å or more, to under 3.6 Å, are 1 S–S from 4.00 to 2.13 Å and 2 Na–S from 3.59 to 3.04 Å.", "The crystal's gap in r²SCAN is 3.10 eV, and the vacancy leaves 2.0 empty states in it, about 2.5 eV above the valence band.", "A learned potential (PET-OMat) gave DFT its first guess. It also pushed the atoms around this vacancy to look for other minima, and the lowest that it reached in that way led DFT to the form that counts. Such a search can miss a still lower one. Three further starting structures for DFT had a new bond between two of the vacancy's anions. Those gave no clearly lower form. Also relaxed: the same site from a starting structure with bonded anions, 0.08 eV higher (its largest move is S's 0.85 Å and its shortest new contact is S–S at 2.14 Å); the same site from its first guess, 0.65 eV higher (its largest move is Na's 0.44 Å); the same site from a starting structure with bonded anions, 0.66 eV higher (its largest move is S's 0.92 Å and its shortest new contact is S–S at 2.17 Å)."]}, "run_times": {"this_property": ["The learned potential PET-OMat, relaxations of a supercell with a vacancy (59 atoms, 1 defect position): 27 s on 16 vCPUs (Intel Xeon).", "r²SCAN relaxation in a fixed cell, 9 runs (4 k-points): from 14 s (59 atoms, 4 steps) to 33 s (59 atoms, spin-polarised, 5 steps) on 16 vCPUs (AMD EPYC), summing to 3.2 min.", "r²SCAN single point, 14 runs (59 atoms): from 17 s (4 k-points, spin-polarised) to 31 s (16 k-points) on 16 vCPUs (AMD EPYC), summing to 5.1 min.", "r²SCAN single point, 3 runs: from 6 s (10 atoms, 24 k-points) to 30 s (59 atoms, 4 k-points) on 4 vCPUs (AMD EPYC), summing to 45 s.", "Together these used 2.4 vCPU-hours.", "Its runs, timed or not, include those on the perfect crystal, but not any shared ones behind its element's energy."]}}